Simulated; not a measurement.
{"formula": "Ba2Ir3SbO12", "space_group": "C2", "property": "magnetic ground state among collinear orders", "method": {"name": "r²SCAN", "program": "The DFT code, and the DFT code for spin–orbit coupling, in r²SCAN's locally collinear form", "known_error": "On insulators without a U in our tests, it told rightly whether a magnet has a net moment or is an antiferromagnet in 124 of 135, missed measured ordered moments by 0.4 μB on average, and gave an order to 9 of 22 that really have none. Its competing phases and elements may have used any of our builds. Put on one zero, their energies agreed within 0.13 meV per atom in nine of ten, but about one magnetic run in fifty ended in another state."}, "notes": ["The moments are spins alone, and a site's is that within a sphere whose radius is about 0.4 of its atom's shortest bond. That holds only a third to three quarters of a 4d or 5d ion's spin.", "A label such as Ir1 counts that element's sites, in the structure's order.", "The values with spin–orbit coupling rest on a further run, with no atom moved and the spins started along c. All the others leave it out.", "The ground state's two gaps alone don't show whether spin–orbit coupling has inverted the bands.", "With spin–orbit coupling a gap in r²SCAN is usually too narrow, unless the bands are inverted, so it needn't be nearer the real one than the gap without.", "The magnetic orders were compared without spin–orbit coupling, which is strong on Ir, and can change which is lowest."], "caution": "Some of these results are doubtful; see the notes after them.", "values": {"magnetic_order": "antiferromagnetic", "kind_of_order_is_decided_in_this_method": true, "net_moment_μB_per_formula_unit": 0.0, "site_moments_μB": {"Ir1": [0.65, -0.65], "Ir2": [0.64, -0.64], "O3": [0.13, -0.13], "O4": [0.07, -0.07], "O5": [0.07, -0.07], "O1": [0.08, -0.08]}, "with_spin_orbit": {"sizes_of_spin_moments_μB": {"Ir": 0.55}}, "without_it_on_the_same_k_points": {"sizes_of_spin_moments_μB": {"Ir": 0.66}}, "list_of_orders": [{"order": "spins opposed in 2/3 of the Ir–Ir pairs at 3.52 Å, 2/3 at 6.09 Å and 2/3 at 6.24 Å (0.5 μB on Ir)", "energy_meV_per_magnetic_atom": -47}, {"order": "spins opposed in 2/3 of the Ir–Ir pairs at 3.52 Å, 2/3 at 6.09 Å and 1/3 at 6.24 Å (0.5 μB on Ir)", "energy_meV_per_magnetic_atom": -47}, {"order": "the ground state's order (spins opposed in 2/3 of the Ir–Ir pairs at 3.52 Å, 1/3 at 6.09 Å and 2/3 at 6.24 Å)", "energy_meV_per_magnetic_atom": -43}, {"order": "spins opposed in 1/3 of the Ir–Ir pairs at 3.52 Å, 2/3 at 6.09 Å and 1/3 at 6.24 Å (0.4 μB on Ir)", "energy_meV_per_magnetic_atom": -1.5}, {"order": "parallel spins (0.2 μB on Ir)", "energy_meV_per_magnetic_atom": 0}]}, "structure": {"cell": {"a": 12.219, "b": 7.078, "c": 7.194, "beta": 125.01}, "sites": [["Ba", "4c", 0.1151, 0, 0.3612], ["Ir", "2a", 0, 0.4411, 0], ["Ir", "4c", 0.2482, 0.6871, 0.9985], ["Sb", "2b", 0, 0.4426, 0.5], ["O", "4c", 0.0837, 0.4238, 0.3291], ["O", "4c", 0.1171, 0.6477, 0.0585], ["O", "4c", 0.1181, 0.229, 0.0616], ["O", "4c", 0.1224, 0.2279, 0.6736], ["O", "4c", 0.1312, 0.6448, 0.6685], ["O", "4c", 0.1746, 0.9381, 0.9226]], "relaxed_in": "r²SCAN", "starting_structure": "a calculated one from the Alexandria database"}, "ground_state": {"method": "r²SCAN", "program": "The DFT code, and the DFT code for spin–orbit coupling, in r²SCAN's locally collinear form", "energy_above_hull_meV_per_atom": 72}, "notes_on_the_results": {"notes": ["By their coarse meshes of k-points, the list's energies can be several meV off.", "The crystal's relaxation began in space group R-3m with 18 atoms in the primitive cell, and didn't keep that symmetry.", "Spins are opposed in all of the Ir1–Ir2 pairs at 3.50 Å and in all of the Ir2–Ir2 pairs at 3.54 Å.", "This is the lowest state found from eight collinear starts. The list's distances and energies, per Ir, are from rougher runs with fewer k-points, on the structure relaxed from parallel spins. With the two compared states relaxed and with the full k-points, this state lies 78 meV per Ir below parallel spins. The order that is lowest in the list ends 25 meV per Ir above this one. The list leaves out further states, from +6.9 up.", "By our own fit to the orders' energies, the Ir–Ir pairs at 3.52 Å favour opposed spins, yet this order has 1/3 of them parallel. So a non-collinear order, which this search leaves out, may be lower on the undistorted crystal, although this order's distortion can make up for that.", "Without a U, the gap in r²SCAN of a compound with moments on an open d shell can be several times too narrow.", "By the formula's charges, its Ir has four 5d electrons, and in an octahedron spin–orbit coupling usually leaves such an ion with no moment (J = 0). So the real crystal may well have no moments on Ir, and no order of them. In our tests K₂OsBr₆ and Ba₂YIrO₆ kept their moments even with the coupling, though both are really non-magnetic (Warzanowski et al., doi:10.1103/PhysRevB.108.125120, 2023; and Hammerath et al., arXiv:1707.06027, 2017).", "The two runs' gaps are 0.07 eV with the coupling and 0.19 eV without it. The gap with the coupling is given as it stands, so its difference from the ground state's own gap includes the change of PAW data. The spins' common axis was held where it started, and another may be lower in energy.", "With spin–orbit coupling, Ir's spin density can point many ways within each atom, and r²SCAN has no unique form for that. The run with it takes the locally collinear form, which follows the spin's direction at each point. The gap and Ir's spin can depend strongly on that choice, and on the code. The projected form, which is the DFT code's default and takes only the spin along one axis, tends to give narrower gaps, and the multicollinear form wider ones. None is known to be the most accurate.", "The integral of the spin density's size, whatever its direction, is 3.44 μB per formula unit with the coupling and 4.00 without it."]}}